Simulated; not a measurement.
{"material": "Pm-3m ScPt(110) on Pm-3m HfRu(110)", "family": "joints between two conductors", "design": {"substrate": "HfRu", "film": "ScPt", "fit": 1}, "method": "One abrupt interface between two stoichiometric slabs in vacuum, at 0 K, with the film strained to the substrate. Indices are on the axes of each space group's standard setting. Each crystal was relaxed beforehand in r²SCAN+rVV10 in VASP. The learned potential PET-MAD ranked its faces and endings, and with D3 chose the arrangement, and but for magnetic metals and some other magnets set the film's thinning and inner displacements and each slab's far face, which DFT holds as they are. r²SCAN+rVV10 in our DFT code (PAW, 480 eV, dipole correction) relaxed up to 6 Å on each side of the interface, and the same atoms of each slab alone, for up to three pairs of endings. The values are those of the pair with the highest work of separation less the cost of its two cuts, which is the potential's less what the bare slabs gain in DFT.", "check_against_measurements": {"summary": "The works were compared with published values for 30 pairs. The 6 pairs of solid elements, whose values rest on estimated surface energies, were 0.27 J/m² off (root mean square), but the 24 of a metal on a carbide, nitride or boride, mostly measured as liquid drops and then raised by 28% (the median by which the solid metals' calculated surface energies exceed their liquids' measured surface tensions), were 1.3 J/m² too high on average, and their differences hardly beat predicting none (1.15 against 1.26 J/m²). The work functions of 41 faces, nearly all of elements, were 0.31 eV off, and 0.11 eV too low on average. Works between other compounds, and the distance, are unchecked. About a fifth of the library was added after this comparison: most of its magnets, ordered alloys and semimetals, every crystal of over 24 atoms, and those with Pr, Nd or a noble gas.", "properties": {"work of separation": {"bar": "missed, with an error in a change of 1.18 J/m², against a bar of 0.45 and 1.44 for predicting no change", "least_change_taken_as_resolved": "1.45 J/m²"}, "contact potential": {"bar": "missed, with an error in a change of 0.41 eV, against a bar of 0.30 and 0.82 for predicting no change", "least_change_taken_as_resolved": "0.45 eV"}}}, "warnings": ["Nothing tests how far the two crystals would react in time, or whether this interface could be grown. Other faces, endings or oxygen contents can give very different values."], "substrate": {"formula": "HfRu", "space_group": "Pm-3m", "lattice_lengths_A": [3.219, 3.219, 3.219], "face": "(110)", "cells_in_the_ending": 1, "outer_planes_before_relaxing": "HfRu, HfRu at 2.3 Å", "on_the_relaxed_bare_face": "each element's outermost atom lies at a depth of 0.0 Å for Hf and 0.2 Å for Ru", "bare_work_function_eV": 4.47}, "film": {"formula": "ScPt", "space_group": "Pm-3m", "lattice_lengths_A": [3.282, 3.282, 3.282], "face": "(110)", "cells_in_the_ending": 1, "outer_planes_before_relaxing": "ScPt, ScPt at 2.3 Å", "on_the_relaxed_bare_face": "each element's outermost atom lies at a depth of 0.0 Å for Sc and 0.3 Å for Pt", "note": "The lattice lengths are the unstrained crystal's, and the bare levels the strained film's.", "bare_work_function_eV": 3.68}, "fit": "1 cell of ScPt(110) on 1 of HfRu(110), with [001] along [001], in 14.7 Å² and 22 atoms; the film is strained by −1.9% and −1.9% in the plane and +2.1% along its normal", "values": {"work_of_separation_J_per_m2": 4.04, "shortest_distance_across_A": 2.76, "contact_potential_eV": -0.79}, "standard_errors": {}, "definitions": {"work_of_separation_J_per_m2": "The energy to part the interface into two relaxed slabs, with the film still strained.", "shortest_distance_across_A": "The shortest distance between an atom of the substrate and one of the film.", "contact_potential_eV": "The film's work function less the substrate's, on the bare faces that join."}, "search": ["the learned potential PET-MAD, with D3's dispersion, relaxed 32 placings, and has a work of separation of 4.33 J/m² for this one", "HfRu ends, before relaxing and in one cell of its face, in HfRu, HfRu at 2.3 Å", "ScPt ends, before relaxing and in one cell of its face, in ScPt, ScPt at 2.3 Å"], "other_endings": [], "bonding": "shortest distance across 2.76 Å (Pt–Hf, the film's atom first); contacts within 1.17 times their covalent radii and 0.7 Å of both atoms' shortest: Pt–Hf 13.6 per nm² at 2.76 Å, Sc–Ru 13.6 per nm² at 2.88 Å, Pt–Ru 13.6 per nm² at 3.19–3.22 Å, Sc–Hf 13.6 per nm² at 3.26–3.32 Å", "structure": {"cell_A": [[3.219, 0.0, 0.0], [0.0, 4.553, 0.0], [0.0, 0.0, 38.4]], "symbols": "Hf Ru Hf Ru Hf Ru Hf Ru Hf Ru Hf Ru Sc Pt Sc Pt Sc Pt Sc Pt Sc Pt", "substrate_atoms": 12, "positions_from_the_learned_potential_A": [[0.01, 2.28, 7.6], [1.62, 4.55, 7.82], [0.0, 4.55, 9.89], [1.61, 2.27, 9.94], [0.0, 2.28, 12.22], [1.61, 0.0, 12.22], [3.22, 0.0, 14.49], [1.61, 2.28, 14.51], [3.21, 2.28, 16.78], [1.6, 0.0, 16.8], [3.21, 0.01, 19.05], [1.6, 2.28, 19.08], [3.21, 2.39, 30.8], [1.6, 0.11, 30.51], [3.21, 0.12, 28.38], [1.6, 2.39, 28.44], [3.21, 2.4, 26.06], [1.6, 0.13, 26.06], [3.21, 0.18, 23.72], [1.6, 2.51, 23.75], [3.21, 2.31, 21.43], [1.6, 0.01, 21.31]], "relaxed_positions_A": [[0.01, 2.28, 7.6], [1.62, 4.55, 7.82], [0.0, 4.55, 9.89], [1.61, 2.27, 9.94], [0.0, 2.28, 12.22], [1.61, 0.0, 12.22], [3.22, -0.01, 14.48], [1.61, 2.27, 14.5], [3.22, 2.27, 16.79], [1.61, -0.01, 16.77], [3.22, -0.01, 19.05], [1.61, 2.27, 19.03], [3.22, 2.51, 30.86], [1.6, 0.24, 30.57], [3.21, 0.24, 28.44], [1.6, 2.51, 28.5], [3.21, 2.53, 26.12], [1.6, 0.25, 26.12], [3.21, 0.28, 23.75], [1.6, 2.63, 23.78], [3.22, 2.31, 21.42], [1.61, 0.01, 21.29]], "largest_force_eV_per_A": 0.044}, "run_times": ["structure search with the learned potential PET-MAD and D3 (22 atoms): 71 s on 16 vCPUs (AMD EPYC).", "r²SCAN+rVV10 relaxation of a slab in our DFT code, 3 runs (10 to 22 atoms): 24 to 75 s each on 16 vCPUs (AMD EPYC, Intel Xeon).", "r²SCAN+rVV10 single point of a slab in our DFT code, 3 runs (10 to 22 atoms): 16 to 39 s each on 16 vCPUs (AMD EPYC, Intel Xeon)."]}